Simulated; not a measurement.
{"formula": "MnTeO4", "space_group": "P2_1/c", "property": "orbital make-up of the electronic states", "method": {"name": "r²SCAN+U (U = 1.7 eV on Mn), with Löwdin's projections of the states", "program": "our DFT code", "known_error": "In our tests on eleven compounds of Cr to Ni, VASP's U, which acts on other orbitals than our DFT code's, gave the d states 1 to 9 points more of the valence edge, in one made the lowest empty state another band's, and moved the d states' centre up by up to 0.4 eV and the anion's p down by up to 0.6 in the five where those were compared, while another choice of orbitals often changes a share by 10 to 60% of itself."}, "notes": ["Our DFT code projects the states on free atoms' orbitals, made orthogonal by Löwdin's method, and our own script averages over energy, so counts and shares are approximate.", "A shell's centre is the mean energy of the middle 80% of its filled states, over all its element's atoms, and its marks are the means around their 10% and 90% points. Its count includes its share of the bonds, so a formally empty shell has one too.", "What a shell has below the lowest energy that is counted, as in the 2s bands of N, O and F, is left out, so its count can be short.", "Energies are from the valence-band top, and states are counted down to −12 eV, or −17 for Te 5s. A shell may have gaps between its marks, so its centre is a mean and needn't be a level. Weight in a distant band can pull a mark far out, and the centre too.", "The U lowers the filled states of the shell that it acts on and raises the empty ones, so these figures depend on its size.", "The shares of the highest filled and the lowest empty state are means over any states that are degenerate with them. Those within 0.3 eV can differ, since a flatter band nearby can outweigh that state.", "The rest of the states lies in shells that aren't named, such as most elements' outer s, or in no orbital, as between the atoms. Most metals' empty p shells aren't projected on, so their neighbours' counts and shares take in part of that weight.", "These states are calculated without spin–orbit coupling, which would split Te 5p.", "The remaining notes are on the crystal's structure and ground state.", "In our tests on oxides of divalent Mn or Ni, the gap in r²SCAN with a U was mostly too narrow, by up to 1.8 eV.", "r²SCAN+U can choose the wrong magnetic order, or give one to a crystal that really has none."], "caution": "The crystal's structure or ground state is in some doubt; see the notes after the results.", "structure": {"cell": {"a": 5.724, "b": 4.765, "c": 5.584, "beta": 110.88}, "sites": [["Mn", "2a", 0, 0, 0], ["Te", "2d", 0.5, 0, 0.5], ["O", "4e", 0.1863, 0.1706, 0.3762], ["O", "4e", 0.3619, 0.7283, 0.6836]], "relaxed_in": "r²SCAN+U (U = 1.7 eV on Mn)", "starting_structure": "a calculated one from the Alexandria database"}, "values": {"filled_shells": {"Mn 3d": {"electrons_per_atom": 5.1, "centre_eV": -2.32, "lower_mark_eV": -4.8, "upper_mark_eV": -0.3}, "Te 5s": {"electrons_per_atom": 0.7, "centre_eV": -11.1, "lower_mark_eV": -12.5, "upper_mark_eV": -6.4}, "Te 5p": {"electrons_per_atom": 1.3, "centre_eV": -7.1, "lower_mark_eV": -9.3, "upper_mark_eV": -4.2}, "O 2p": {"electrons_per_atom": 5.0, "centre_eV": -4.03, "lower_mark_eV": -7.4, "upper_mark_eV": -1.8}}, "shares_within_0.3_eV_of_the_valence_band_top_percent": {"Mn 3d": 54, "O 2p": 38, "Te 5p": 2, "Te 5s": 1, "the rest": 5}, "shares_within_0.3_eV_of_the_conduction_band_bottom_percent": {"O 2p": 39, "Te 5s": 26, "Mn 3d": 8, "the rest": 26}, "shares_of_the_highest_filled_state_percent": {"Mn 3d": 54, "O 2p": 39, "Te 5p": 2, "the rest": 4}, "shares_of_the_lowest_empty_state_percent": {"O 2p": 35, "Te 5s": 23, "Mn 3d": 13, "the rest": 29}}, "ground_state": {"method": "r²SCAN+U", "program": "our DFT code", "energy_above_hull_meV_per_atom": 26, "magnetic_order": "antiferromagnetic"}, "notes_on_the_results": {"notes": ["The remaining notes are on the crystal's structure and ground state.", "Learned potentials relaxed some other structures of this formula and put them higher, and DFT didn't calculate them, so one may still be lower."]}, "run_times": {"this_property": ["Our DFT code, r²SCAN+U single point with density of states (24 atoms, 108 k-points, 720-point k-mesh for the density of states, spin-polarised): 3.0 min on 16 vCPUs (AMD EPYC)."]}}